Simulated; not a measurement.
{"formula": "ScVN2", "space_group": "R-3m", "property": "magnetic moments under pressure", "method": {"name": "r²SCAN, from cells of slightly less and more volume with the shape and atoms relaxed, at 0 K", "program": "dft", "known_error": "In our tests of r²SCAN on three strongly magnetic metals, the net moment's fall with pressure was within 12% of the measured one in two of them, but three times too small in YFe₂, and in 29 crystals whose d ln m/d ln V was 1 or more, another meta-GGA found no magnetic order in half, and typically differed by a factor of two in the rest."}, "notes": ["The remaining notes are on the crystal's structure and ground state.", "r²SCAN can give a metal moments that are too large, or that the real one lacks, and can choose the wrong order."], "caution": "The crystal's structure or ground state is in some doubt; see the notes after the results.", "values": {"log_moment_slope_with_log_volume": 1.62, "hydrostatic_bulk_modulus_GPa": 237}, "structure": {"cell": {"a": 3.046, "c": 14.939}, "sites": [["Sc", "3a", 0, 0, 0], ["V", "3b", 0, 0, 0.5], ["N", "6c", 0, 0, 0.2454]], "relaxed_in": "r²SCAN", "starting_structure": "a calculated one from the Alexandria database"}, "ground_state": {"method": "r²SCAN", "program": "dft", "energy_above_hull_meV_per_atom": 53, "magnetic_order": "antiferromagnetic"}, "notes_on_the_results": {"notes": ["With 2% less and more volume (steps of 0.02 in ln V), and the shape and atoms relaxed, in the same magnetic order, the pressure changes by +4.93 and −4.54 GPa, which is a bulk modulus of 237 GPa. Each 1% of volume changes a by 0.34% and c by 0.32%.", "The integral of the spin density's size, which is 0.41 μB per atom, changes by −3.36% when squeezed and by +3.14% when stretched, so d ln m/d ln V is 1.62.", "The remaining notes are on the crystal's structure and ground state.", "In its magnetic order, a distortion strains the crystal by up to 1.2% and shifts atoms by up to 0.04 Å, which is averaged out in the structure that is given."]}, "run_times": {"this_property": ["r²SCAN relaxation in a fixed cell, 7 runs (16 atoms, 512 k-points, spin-polarised): from 29 s (1 step) to 49 s (4 steps) on 16 vCPUs, summing to 4.8 min."]}}